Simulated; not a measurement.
{"formula": "Ba2BN2Cl", "space_group": "I4_132", "property": "refractive index and optical absorption", "method": {"name": "r²SCAN by independent particles, moved to HSE06's gap, without excitons, local fields, phonons or spin–orbit coupling", "program": "dft", "known_error": "In our tests on 54 crystals with direct gaps over 1.2 eV, it missed the refractive index measured below the gap by 3% on average, while Abbe numbers were about a quarter too high, and absorption near the edge was often only half the measured."}, "notes": ["The onsets share the error of HSE06's gap. In our tests on 150 semiconductors to which it gave 1 to 4 eV, HSE06 missed the measured gap by 0.3 eV on average, and was up to about 1 eV too narrow in ionic ones.", "The remaining notes are on the crystal's structure and ground state.", "A real form can lie above another if it is made at high pressure or temperature. DFT can also misrank two forms, as r²SCAN puts rutile above anatase, and hcp Co above bcc.", "The gap in r²SCAN is typically 20 to 30% too narrow, by our tests."], "structure": {"cell": {"a": 14.743}, "sites": [["Ba", "8b", 0.875, 0.875, 0.875], ["Ba", "16e", 0.0312, 0.0312, 0.0312], ["Ba", "24f", 0.4089, 0, 0.25], ["B", "24h", 0.125, 0.4144, 0.8356], ["N", "48i", 0.0423, 0.4399, 0.8631], ["Cl", "24h", 0.125, 0.2337, 0.0163]], "relaxed_in": "r²SCAN", "starting_structure": "a calculated one from the Materials Project"}, "values": {"refractive_index_at_long_wavelengths": 1.93, "electronic_permittivity": 3.74, "refractive_index_at_589_nm": 1.99, "abbe_number": 24, "onset_of_direct_absorption_at_1_per_μm_eV": 4.19, "onset_above_band_gap_eV": 0.3, "onset_of_direct_absorption_at_10_per_μm_eV": 4.49, "direct_absorption_at_589_nm_per_μm": 0, "efficiency_of_an_ideal_solar_cell_0.5_μm_thick_by_direct_absorption_percent": 0.0}, "ground_state": {"method": "r²SCAN", "program": "dft", "energy_above_hull_meV_per_atom": 10, "magnetic_order": "none"}, "notes_on_the_results": {"notes": ["Every transition is moved up by 0.64 eV, which makes the least direct gap 3.92 eV, as in HSE06. The band gap in HSE06 is 3.90 eV, and without phonons nothing is absorbed between the two.", "The transition across r²SCAN's least direct gap, at Γ, is forbidden or nearly so: its Kane energy 2|p|²/m is under 0.01 eV. The first transition at that point whose mean Kane energy is 1 eV or more lies 0.58 eV higher.", "Up to 11 eV, the mean ε₂, smoothed by 0.1 eV, has a peak of 4.8 at 7.6 eV.", "The remaining notes are on the crystal's structure and ground state.", "The crystal lies 10 meV per atom above another structure of this formula, one from OQMD in space group R-3m."]}, "run_times": {"this_property": ["HSE06 single point (72 atoms, 2×2×2 k-mesh): 40 s on 32 vCPUs (AMD EPYC).", "r²SCAN single point with independent-particle optics (72 atoms, 3×3×3 k-mesh, 657 bands, k·p interpolation between the k-points): 2.2 min on 16 vCPUs (AMD EPYC).", "r²SCAN single point with independent-particle optics (72 atoms, 3×3×3 k-mesh, 1 k-point for the optics, 254 empty bands): 98 s on 16 vCPUs (AMD EPYC).", "Together these used 82 vCPU-minutes."]}}